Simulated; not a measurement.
{"formula": "TbErCl6", "space_group": "C2", "property": "effective masses", "method": {"name": "r²SCAN+rVV10 without spin–orbit coupling or phonons, as the bare bands' conductivity masses, averaged over each edge's carriers at 300 K", "program": "Our DFT code and BoltzTraP2 26.3.1", "known_error": "We have no test with 4f electrons in the core, and in our tests against HSE06 with spin–orbit coupling, r²SCAN's mean masses were 8% off for the electrons of 12 semiconductors and 13% off for the holes of nine, which were mostly too light."}, "notes": ["The layers lie in the ab plane.", "A carrier's mass is the harmonic mean over directions.", "The distance to the next band is the least at one k-point, among the states within 0.1 eV of the edge.", "Real 4f levels, which are left out, can lie within the gap, and then take the place of a band edge.", "Coordinates of k are in the reciprocal axes of the conventional cell.", "The remaining notes are on the crystal's structure and ground state.", "Tb and Er are calculated as trivalent, with their 4f electrons held in the core, so those moments and levels are left out. Their PAW files are pslibrary's, regenerated with an added f projector that was set by agreement with VASP.", "The gap in r²SCAN+rVV10 is usually too narrow, but the 4f levels that are left out, above all Pr's and Tb's, can really lie inside a wide gap, and make the real one narrower still."], "values": {"electron_mass_mₑ": 1.3, "electron_masses_by_direction_mₑ": {"along b": 1.1, "at 8° from [101]": 1.2, "at 13° from [10−1]": 2.0}, "electron_mass_within_layers_mₑ": 1.3, "electron_density_of_states_mass_mₑ": 1.8, "effective_density_of_conduction_states_at_300_K_per_cm3": 6.2e+19, "conduction_bottom_at": "zone-boundary point k = (0, 1, 0)", "distance_to_the_next_conduction_band_eV": 0.08, "hole_mass_mₑ": 2.0, "hole_masses_by_direction_mₑ": {"at 2° from the normal to the ab plane": 0.89, "at 2° from a": 4.5, "along b": 5.2}, "hole_mass_within_layers_mₑ": 4.8, "hole_density_of_states_mass_mₑ": 2.9, "effective_density_of_valence_states_at_300_K_per_cm3": 1.2e+20, "valence_top_at": "Γ", "distance_to_the_next_valence_band_eV": 0.19}, "structure": {"cell": {"a": 6.818, "b": 11.763, "c": 6.324, "beta": 110.91}, "sites": [["Tb", "2a", 0, 0, 0], ["Er", "2a", 0, 0.3326, 0], ["Cl", "4c", 0.2201, 0.1687, 0.2526], ["Cl", "4c", 0.2375, 0.343, 0.7556], ["Cl", "4c", 0.244, 0.987, 0.7544]], "relaxed_in": "r²SCAN+rVV10", "starting_structure": "a calculated one from the Open Quantum Materials Database"}, "ground_state": {"method": "r²SCAN+rVV10", "program": "our DFT code", "energy_above_hull_meV_per_atom": 31, "magnetic_order_without_4f_moments": "none"}, "run_times": {"this_property": ["Our DFT code, r²SCAN+rVV10 single point with band energies, 5 runs (8 atoms, 36 k-points): from 10 s (bands at 257 k-points) to 25 s (bands at 320 k-points) on 16 vCPUs (Intel Xeon), summing to 90 s.", "BoltzTraP2, band interpolation and Boltzmann transport (8 atoms, 8 bands, 593 irreducible k-points): 8 s on 4 vCPUs (AMD EPYC).", "Together these used 25 vCPU-minutes."]}}